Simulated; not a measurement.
{"formula": "Ba2Rh2Sn2N", "space_group": "C2/m", "property": "Mössbauer parameters", "of": {"nucleus": "119Sn"}, "method": {"name": "r²SCAN", "program": "dft", "known_error": "In our tests its isomer shifts missed 27 measured ones by 0.12 mm/s on average, and its splittings were typically a quarter off, and too large for tin(II)."}, "notes": ["The parameters are for atoms at rest. Velocities are for the γ ray of 23.87 keV. The splitting has the sign of eQVzz, for the excited level's tabulated quadrupole moment Q of −132 mb (Stone, IAEA, INDC(NDS)-0833, 2021).", "The isomer shift is against CaSnO₃ or SnO₂, from the density at the nucleus by a straight line that is fitted to the measured shifts of 27 sites. How well it ranks similar crystals hasn't been tested.", "Spin–orbit coupling is left out, which can move the gradients at and beside Sn. In our tests it moved some heavy elements' by next to nothing, and Bi's in Bi₂Se₃ by over half.", "Where the asymmetry is near 1, the signs and Vzz's axis say little."], "structure": {"cell": {"a": 12.393, "b": 4.408, "c": 7.95, "beta": 124.25}, "sites": [["Ba", "4i", 0.4405, 0, 0.1866], ["Rh", "4i", 0.1699, 0, 0.2314], ["Sn", "4i", 0.1954, 0, 0.593], ["N", "2a", 0, 0, 0]], "relaxed_in": "r²SCAN", "starting_structure": "a calculated one from the Alexandria database"}, "values": {"sites": {"Sn": {"isomer_shift_mm_per_s": 1.95, "quadrupole_splitting_mm_per_s": -1.03, "Vzz_1e21_V_per_m2": 11.0, "asymmetry": 0.93, "Vzz_axis": "along a"}}}, "ground_state": {"method": "r²SCAN", "program": "dft", "energy_above_hull_meV_per_atom": 27, "magnetic_order": "none"}, "notes_on_the_results": {"notes": ["By Löwdin's projections, Sn's valence shell holds 1.42 s and 2.70 p electrons, of which the p orbital along the axis of Vzz holds 0.86 electrons, and the two across it 0.92 each on average. These counts move charge from anions to cations, so they compare only between sites with like neighbours, and to about 0.03 electron. In our tests an imbalance of under 0.2 electron followed the gradient poorly. In a few test crystals an s electron was worth about +3.6 mm/s of shift, and a p electron −0.4."]}, "run_times": {"this_property": ["r²SCAN single point with electric field gradients, 2 runs (7 atoms): 15 s (1,080 k-points) and 26 s (2,400 k-points) on 16 vCPUs (AMD EPYC).", "r²SCAN single point (7 atoms, 540 k-points): 17 s on 16 vCPUs (AMD EPYC).", "Together these used 15 vCPU-minutes."]}}